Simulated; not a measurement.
{"formula": "CaMg3(CO3)4", "space_group": "R32", "property": "doping limits", "method": {"name": "r²SCAN supercells of the charged native defects, at one k-point, corrected for their size, and set against HSE06's band edges", "program": "VASP 6.6.1, with our DFT code for the band edges and the permittivity, and pydefect 0.10.1 for the correction", "known_error": "Where two crystals' limits differed by 0.75 eV or more, the one with the lower value had reached the higher measured carrier density in 26 of 26 p-type pairs, mostly against three oxides, and 36 of 47 n-type ones, and in wide gaps the limits can be too hopeful by 0.7 eV or more."}, "notes": ["A limit is the Fermi level at which the first of these native defects costs nothing, and says nothing of whether a dopant dissolves or is shallow.", "The remaining notes are on the crystal's structure and ground state.", "The gap in r²SCAN is typically 20 to 30% too narrow, by our tests."], "caution": "Some of these results are doubtful; see the notes after them.", "values": {"host_band_gap_eV": 7.04, "p_type_limit_above_valence_band_eV": 0.58, "n_type_limit_below_conduction_band_eV": 2.38, "growth_for_these_limits": "the best for each doping", "are_only_lower_bounds": true}, "structure": {"cell": {"a": 9.507, "c": 7.773}, "sites": [["Ca", "3a", 0, 0, 0], ["Mg", "9d", 0.5438, 0, 0], ["C", "3b", 0, 0, 0.5], ["C", "9e", 0.4553, 0, 0.5], ["O", "9e", 0.5909, 0, 0.5], ["O", "9e", 0.8649, 0, 0.5], ["O", "18f", 0.0106, 0.2088, 0.1826]], "relaxed_in": "r²SCAN", "starting_structure": "a measured one from the Crystallography Open Database"}, "ground_state": {"method": "r²SCAN", "program": "our DFT code", "energy_above_hull_meV_per_atom": 5, "magnetic_order": "none"}, "notes_on_the_results": {"notes": ["The limits are from vacancies of Ca, Mg, C and O; the vacancy of a whole CO₃ ion; interstitial Ca, Mg, C and O; the antisites O on Ca, O on Mg, O on C, Ca on O, Mg on O and C on O. Net charges are in brackets, with any spin. With its electrons paired, each is taken at its usual charges, or, if it has none, at growing charges of both signs, up to one that is too great for it, and beyond 4 only as far as its ions' full charges lead. Unpaired electrons are tried where one of those states has a level for them. A listed state needn't be the defect's stable one anywhere in the gap, and at a high charge may include carriers that the host traps beside it. No molecular ion was calculated as an interstitial. The supercell has 80 atoms, and its images lie 9.5 Å apart. There, at one mean-value k-point, away from Γ, VASP relaxed 141 defect structures with PBEsol, and then, with r²SCAN, each defect's best at each charge that it held. A relaxation stops, often at its first step in the second functional, once it is predicted to gain under 4 meV more in the first or 8 meV in the second, and that gain is counted. One that runs out of steps may have up to 50 meV left. The size correction (after Kumagai and Oba) uses a static permittivity of 7.8 to 8.5 by axis.", "Aligned by the mean electrostatic potential, HSE06's valence-band top lies 0.93 eV below r²SCAN's, and its conduction-band bottom 0.46 eV above r²SCAN's, whose gap is 5.64 eV with the supercell's settings. The chemical potentials are bounded by the crystal's competing phases, calculated in our DFT code with r²SCAN at 0 K, and by O₂ at 1000 K and 1 bar, with free energies from CODATA and the NIST-JANAF tables. Any lower form of its own formula is ignored. These energies put the crystal 5 meV per atom above its competing phases of other formulas, which is within the functional's error, so it is taken as level with them, which narrows the chemical potentials' range or fixes them.", "p-type limit: 0.58 eV, counted from the valence-band top into the gap. With the Fermi level there, the O vacancy (2+) costs nothing. This is with chemical potentials, counted from the elements at 0 K, of −7.03 eV for Ca, −5.86 eV for Mg, −1.89 eV for C and −1.10 eV for O, in equilibrium with O₂ gas at 1000 K and 1 bar, solid MgCO₃ from the Materials Project, solid CaMg(CO₃)₂ from the Materials Project and solid CO₂ from the Materials Project.", "In that growth, with the Fermi level at the valence-band top, the formation energies, in the order in which the donors would pin it, are −1.15 eV for the O vacancy (2+), −1.02 eV for the CO₃ vacancy (2+), −0.03 eV for interstitial Mg (2+), −0.05 eV for Ca on O (4+), 0.31 eV for Mg on O (4+), 0.88 eV for interstitial C (4+), 1.59 eV for C on O (4+), 1.75 eV for Mg on O (3+, spin 1/2), 2.52 eV for Ca on O (3+, spin 1/2), 2.56 eV for interstitial C (3+, spin 1/2), 1.76 eV for interstitial Ca (2+), 2.65 eV for C on O (3+, spin 1/2), 1.41 eV for the O vacancy (+, spin 1/2), 3.23 eV for Mg on O (2+), 3.80 eV for C on O (2+), 4.57 eV for Ca on O (2+), 4.66 eV for O on C (2+, spin 1), 3.83 eV for the CO₃ vacancy (+, spin 1/2), 4.32 eV for interstitial Mg (+, spin 1/2), 4.99 eV for O on C (+, spin 1/2), 5.49 eV for O on Mg (+, spin 1/2), 5.61 eV for C on O (+, spin 1/2), 5.76 eV for interstitial Ca (+, spin 1/2), 6.18 eV for O on Ca (+, spin 1/2), 8.26 eV for Mg on O (+, spin 1/2) and 9.18 eV for Ca on O (+, spin 1/2). For a lower form of C on O (4+) there is only a rough estimate from PBEsol, by which it would pin the Fermi level later. Around the O vacancy (2+), one O atom nearby moves 1.3 Å, to lie between two empty sites, and then has 2 C at 1.43 Å.", "n-type limit: 2.38 eV, counted from the conduction-band bottom into the gap. With the Fermi level there, the Ca vacancy (2−) costs nothing. This is with chemical potentials, counted from the elements at 0 K, of −4.57 eV for Ca, −3.39 eV for Mg, 0.00 eV for C and −2.55 eV for O, in equilibrium with elemental C, solid MgCO₃ from the Materials Project, solid CaMg(CO₃)₂ from the Materials Project and solid MgO from the Materials Project.", "In that growth, with the Fermi level at the conduction-band bottom, the formation energies, in the order in which the acceptors would pin it, are −4.75 eV for the Ca vacancy (2−), −4.23 eV for the Mg vacancy (2−), −3.40 eV for interstitial O (2−), −5.64 eV for O on Ca (4−), −5.01 eV for the C vacancy (4−), −2.91 eV for O on Mg (3−, spin 1/2), −2.75 eV for O on Ca (3−, spin 1/2), −1.96 eV for the C vacancy (3−, spin 1/2), −0.12 eV for C on O (2−), 0.29 eV for O on Ca (2−), 0.60 eV for O on Mg (2−), 0.38 eV for interstitial O (−, spin 1/2), 1.20 eV for O on C (3−, spin 1/2), 0.81 eV for the Mg vacancy (−, spin 1/2), 1.26 eV for the Ca vacancy (−, spin 1/2), 2.79 eV for O on C (2−), 6.22 eV for Mg on O (4−), 1.78 eV for C on O (−, spin 1/2), 5.64 eV for Mg on O (3−, spin 1/2), 8.76 eV for Ca on O (4−), 8.44 eV for Ca on O (3−, spin 1/2), 6.41 eV for Mg on O (2−), 8.34 eV for Ca on O (2−), 4.30 eV for O on Ca (−, spin 1/2), 5.62 eV for O on Mg (−, spin 1/2), 6.57 eV for O on C (−, spin 1/2), 6.97 eV for Mg on O (−, spin 1/2) and 8.64 eV for Ca on O (−, spin 1/2). Where a defect costs more at a greater charge, by these energies it never takes that charge with the Fermi level in the gap. For O on Mg (4−), O on C (4−) and O on C (6−) there is only a rough estimate from PBEsol, by which each would pin the Fermi level later. Around the Ca vacancy (2−), its 6 nearest O (at first 2.40 Å away) move about 0.15 Å outwards.", "HSE06 often falls short in a gap this wide. DD-RSH-CAM, a hybrid whose exact exchange follows the crystal's screening in r²SCAN, puts the band edges 10.1 eV apart, by our DFT code and without spin–orbit coupling. In oxides that is often 0.5 eV or more too wide. With its edges in place of HSE06's, the same defects would give a p-type limit of 2.56 eV and an n-type limit of 3.50 eV. That can't be trusted across so large a difference, but the limits from HSE06 are probably too hopeful.", "The O vacancy (3+), O on Ca (2+), O on Mg (2+), O on C (4+), O on C (3+), C on O (6+) and C on O (5+) are left out, since each doesn't hold that charge here, and takes electrons from the valence band or from distant atoms. C on O (4−) and C on O (3−) are left out, since each doesn't hold that charge here, and gives electrons to the conduction band or to distant atoms. Whether a defect holds a charge was tested only in PBEsol or r²SCAN, so a state that is left out might be held with the Fermi level between r²SCAN's band edge and HSE06's. The p-type limit lies beyond r²SCAN's own band edge, so such a state could pin the Fermi level sooner. One of the runs for each of C on O (4+), C on O (6+) and O on Ca (4−) gave no usable energy, so a cheaper form may have been missed. A hole or an electron in a wide orbital that is made of a band's own states is taken to move with that band's edge from r²SCAN to HSE06. The formation energies above include that change, which is 0.93 eV for O on Ca (+, spin 1/2) and 0.93 eV for the Ca vacancy (−, spin 1/2).", "A self-trapped hole in the perfect crystal, which isn't counted here, costs nothing with the Fermi level 1.09 eV above the valence-band top, so by this method it pins the Fermi level there first."]}, "run_times": {"this_property": ["Our DFT code, r²SCAN single point (20 atoms, 54 k-points): 12 s on 4 vCPUs (AMD EPYC).", "Our DFT code, HSE06 single point with band energies (20 atoms, 3×3×3 k-mesh, bands at 4 k-points): 36 s on 16 vCPUs (AMD EPYC).", "Our DFT code, r²SCAN single point with band energies (20 atoms, 100 k-points, bands at 4 k-points): 14 s on 4 vCPUs (AMD EPYC).", "Our DFT code, r²SCAN DFPT Γ-point phonons, permittivity and Born charges with their ground state (20 atoms, 54 k-points, further k-points of its own for the field's response): 31 s on 16 vCPUs (AMD EPYC).", "pydefect, finite-size charge corrections, 189 runs: 2 to 4 s each on 4 vCPUs, summing to 7.5 min.", "Our DFT code, r²SCAN DFPT permittivity and Born charges with their ground state (20 atoms, 54 k-points, further k-points of its own for the field's response): 8 s on 16 vCPUs (AMD EPYC).", "Our DFT code, RPA@r²SCAN dielectric matrix at one q-point with its ground state (20 atoms, 4 k-points, 846 empty bands, 150 eV screening cutoff): 14 s on 16 vCPUs (AMD EPYC).", "Our DFT code, DD-RSH-CAM single point (20 atoms, 3×3×3 k-mesh): 13 s on 16 vCPUs (AMD EPYC).", "Our DFT code, DD-RSH-CAM's screened stand-in single point with band energies (20 atoms, 3×3×3 k-mesh, bands at 4 k-points): 44 s on 16 vCPUs (AMD EPYC).", "Its runs, timed or not, include those on the perfect crystal, and any on an element, but not those behind its hull of competing phases."]}}